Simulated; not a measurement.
{"formula": "CaSc2TiO6", "space_group": "R3", "property": "point defect", "of": {"defect": "Zr on Sc's site", "site": ["Sc", "3a", 0, 0, 0.2195]}, "method": {"name": "HSE06 supercell at one k-point, with the atoms held where r²SCAN left them after a search in PBEsol, and corrected for its size", "program": "VASP 6.6.1, with our DFT code for the band gap and the permittivities, and pydefect 0.10.1 for the correction"}, "notes": ["Charges from +1 to −1 were calculated, in a supercell of 60 atoms whose images lie 9.5 Å apart. There, at one mean-value k-point, away from Γ, VASP relaxed twelve defect structures with PBEsol, and then, with r²SCAN, the best at each charge that the defect held. A relaxation stops, often at its first step in the second functional, once it is predicted to gain under 4 meV more in the first or 8 meV in the second, and that gain is counted. One that runs out of steps may have up to 50 meV left. The size correction (after Kumagai and Oba) uses a static permittivity of 21 to 22 by axis. Of two sites it is on the one that is lowest at a charge of +1, by 0.13 eV in PBEsol. Its other charges were started only there, and on another site its levels may differ.", "Only the nearest neighbours are listed, so longer bonds may be left out.", "In such a compound of Ti, HSE06's gap may be too wide as well as too narrow, and the levels' depths err with it.", "The remaining notes are on the crystal's structure and ground state.", "In a wide-gap oxide of Ti, V, Nb, Ta, Mo or W, the gap in r²SCAN is typically 0 to 15% below the measured edge of absorption, by our tests."], "caution": "Some of these results are doubtful; see the notes after them.", "values": {"host_band_gap_eV": 5.21, "stable_charges": [1, 0], "further_charges_may_be_stable": true, "transition_levels": [{"charges": "+1/0", "above_valence_band_eV": 4.18, "below_conduction_band_eV": 1.03}]}, "structure": {"cell": {"a": 5.356, "c": 14.302}, "sites": [["Ca", "3a", 0, 0, 0], ["Sc", "3a", 0, 0, 0.2195], ["Sc", "3a", 0, 0, 0.7236], ["Ti", "3a", 0, 0, 0.5177], ["O", "9b", 0.0182, 0.3345, 0.1246], ["O", "9b", 0.0786, 0.7088, 0.2828]], "relaxed_in": "r²SCAN", "starting_structure": "a calculated one from the Alexandria database"}, "ground_state": {"method": "r²SCAN", "program": "our DFT code", "energy_above_hull_meV_per_atom": 74, "magnetic_order": "none"}, "notes_on_the_results": {"notes": ["VASP then ran HSE06 on three of the defect's structures and on the perfect cell, with the atoms held. Those are the states that were stable in r²SCAN or might become so, with any other spin that lay lowest in PBEsol but that neither of the two could hold, and the hybrid hasn't tested any other charge. The valence-band top is the perfect cell's highest level, moved by r²SCAN's step from its k-point to the true top, and the gap of 5.2 eV is HSE06's by our DFT code.", "As the Fermi level rises through the gap, the defect's charge goes from +1 to 0. (+1/0) lies 4.18 eV above the valence-band top and 1.03 eV below the conduction-band bottom. No negative state was found to be stable in the gap (but no starting structure put a second electron into the first one's distortion).", "Counting from the valence-band top, the study from r²SCAN's energies, in the same gap, has (+1/0) at 4.13 eV. That study's energy at a charge of 0 isn't plain r²SCAN's, whose self-interaction tends to spread a carrier. The trapped electron's energy is taken from its orbital, as calculated in the same structure without that carrier.", "At a charge of +1, it has 6 O at 2.02 to 2.18 Å, where Sc had 6 O at 2.02 to 2.21 Å. At a charge of 0, with one unpaired electron and 92% of the atoms' spin on one Ti, it has 6 O at 2.01 to 2.21 Å, where Sc had 6 O at 2.02 to 2.21 Å.", "With self-interaction taken out, the study in r²SCAN traps an electron 1.08 eV from the conduction-band bottom, at a charge of 0. Methods can differ by half an eV or more on such a carrier, even on one structure.", "Where Zr has a partly filled d or f shell, its levels are less sure, since its structures and spins come from semilocal functionals, and a hybrid too can misplace such a shell. At a charge of −1 the extra electrons spread widely from each of the search's usual starting structures that settled in PBEsol, whose conduction band lies too low. A DX centre isn't ruled out."], "on_the_method": {"known_error": "Twenty donors' levels were 0.13 eV from measured ones on average, but the eight deeper than 0.1 eV were 0.3 off and the worst 1.2."}}, "run_times": {"this_property": ["Our DFT code, r²SCAN single point (10 atoms, 98 k-points): 8 s on 4 vCPUs (Intel Xeon).", "Our DFT code, HSE06 single point with band energies (10 atoms, 50 k-points, bands at 3 k-points): 33 s on 16 vCPUs (AMD EPYC).", "Our DFT code, r²SCAN single point with band energies (10 atoms, 196 k-points, bands at 4 k-points): 16 s on 4 vCPUs (AMD EPYC).", "Our DFT code, r²SCAN DFPT Γ-point phonons, permittivity and Born charges with their ground state (10 atoms, 98 k-points, further k-points of its own for the field's response): 20 s on 16 vCPUs (AMD EPYC).", "pydefect, finite-size charge corrections, 22 runs: 2 to 3 s each on 4 vCPUs (AMD EPYC), summing to 48 s.", "Its runs, timed or not, include those on the perfect crystal, and the semilocal search for the defect's structures."]}}